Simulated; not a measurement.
{"formula": "Ag8Zn4In", "space_group": "C2/m", "property": "electric field gradients and quadrupole couplings", "method": {"name": "r²SCAN", "program": "dft", "known_error": "In our tests on 74 crystals, 83 quadrupole couplings of various elements lay typically 10% from the measured ones, and within 25% four times in five, though small ones can be far off."}, "notes": ["The gradients are for atoms at rest. Vzz is the tensor's principal value of largest size. A coupling is the size of eQVzz/h, for the isotope's tabulated quadrupole moment Q (Stone, IAEA, INDC(NDS)-0833, 2021). A site's number counts its element's sites in the structure's order.", "Spin–orbit coupling is left out, which can move the gradients at and beside In. In our tests it moved some heavy elements' by next to nothing, and Bi's in Bi₂Se₃ by over half."], "caution": "Some of these results are doubtful; see the notes after them.", "structure": {"cell": {"a": 9.156, "b": 4.218, "c": 11.334, "beta": 98.8}, "sites": [["Ag", "4i", 0.0725, 0, 0.7609], ["Ag", "4i", 0.2437, 0, 0.3202], ["Ag", "4i", 0.3149, 0, 0.0791], ["Ag", "4i", 0.4408, 0, 0.6075], ["Zn", "4i", 0.1431, 0, 0.5376], ["Zn", "4i", 0.3741, 0, 0.8315], ["In", "2a", 0, 0, 0]], "relaxed_in": "r²SCAN", "starting_structure": "a calculated one from the Alexandria database"}, "values": {"sites": {"Ag1": {"Vzz_1e21_V_per_m2": -1.88, "asymmetry": 0.7}, "Ag2": {"Vzz_1e21_V_per_m2": 3.32, "asymmetry": 0.51}, "Ag3": {"Vzz_1e21_V_per_m2": 1.95, "asymmetry": 0.08}, "Ag4": {"Vzz_1e21_V_per_m2": 1.95, "asymmetry": 0.17}, "Zn1": {"Vzz_1e21_V_per_m2": 0.47, "asymmetry": 0.47, "isotope": "67Zn", "quadrupole_coupling_size_MHz": 1.37, "highest_NQR_line_MHz": 0.396}, "Zn2": {"Vzz_1e21_V_per_m2": 0.39, "asymmetry": 0.76, "isotope": "67Zn", "quadrupole_coupling_size_MHz": 1.15, "highest_NQR_line_MHz": 0.316}, "In": {"Vzz_1e21_V_per_m2": -3.99, "asymmetry": 0.33, "Vzz_axis": "at 41° to its shortest bond (to Ag)", "isotope": "115In", "quadrupole_coupling_size_MHz": 74.6, "highest_NQR_line_MHz": 12.3}}}, "ground_state": {"method": "r²SCAN", "program": "dft", "energy_above_hull_meV_per_atom": 30, "magnetic_order": "none"}, "notes_on_the_results": {"notes": ["At In, a coarser mesh of k-points changes the gradient by 11%.", "By Löwdin's projections, In's p orbital along the axis of Vzz holds 1.05 electrons, and the two across it 1.03 each on average. These counts move charge from anions to cations, so they compare only between sites with like neighbours, and to about 0.03 electron. In our tests an imbalance of under 0.2 electron followed the gradient poorly.", "At Ag1, Ag2, Ag3, Ag4, Zn1 and Zn2, a coarser mesh of k-points may change the gradient by up to a quarter, or by 0.04 × 10²¹ V/m² where it is small."]}, "run_times": {"this_property": ["r²SCAN single point with electric field gradients, 2 runs (13 atoms): 31 s (960 k-points) and 32 s (480 k-points) on 16 vCPUs (AMD EPYC).", "r²SCAN single point (13 atoms, 480 k-points): 17 s on 16 vCPUs (AMD EPYC).", "Together these used 21 vCPU-minutes."]}}